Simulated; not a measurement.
{"formula": "Pr2Mn2O3Se2", "space_group": "I4/mmm", "property": "band gap and magnetic moments under pressure", "method": {"name": "r²SCAN, from cells of slightly less and more volume with the shape and atoms relaxed, at 0 K", "program": "our DFT code", "known_error": "In our tests of r²SCAN on nine mostly stiff crystals without moments, the gap's dE/d ln V was on average 1.0 eV from the measured one and its dE/dP 7 meV per GPa, though a soft crystal's error per GPa can be many times that, and those tests say nothing of a magnet's slopes; none of those tests used our PAW files with 4f in the core."}, "notes": ["With 4f held in the core, the band edges are those of the other electrons, and the real crystal may have a 4f level between them.", "The remaining notes are on the crystal's structure and ground state.", "Pr is calculated as trivalent, with its 4f electrons held in the core, so their moment and levels are left out. Its PAW file is pslibrary's, regenerated with an added f projector that was set by agreement with VASP.", "Pr's filled 4f level can really lie above the anions' bands, and narrow the gap greatly.", "r²SCAN can choose the wrong magnetic order, or give one to a crystal that really has none."], "caution": "The crystal's structure or ground state is in some doubt; see the notes after the results.", "structure": {"cell": {"a": 4.085, "c": 19.135}, "sites": [["Pr", "4e", 0, 0, 0.1874], ["Mn", "4c", 0, 0.5, 0], ["O", "2a", 0, 0, 0], ["O", "4d", 0, 0.5, 0.25], ["Se", "4e", 0, 0, 0.4001]], "relaxed_in": "r²SCAN", "starting_structure": "a calculated one from the Materials Project"}, "values": {"gap_slope_with_pressure_meV_per_GPa": -48.2, "gap_slope_with_log_volume_eV": 3.8, "least_direct_gap_slope_with_log_volume_eV": 3.1, "log_moment_slope_with_log_volume": 0.15, "hydrostatic_bulk_modulus_GPa": 78.9}, "ground_state": {"method": "r²SCAN", "program": "our DFT code", "energy_above_hull_meV_per_atom": 0, "band_gap_eV": 1.3, "magnetic_order_without_4f_moments": "antiferromagnetic"}, "notes_on_the_results": {"notes": ["With 2% less and more volume (steps of 0.02 in ln V), and the shape and atoms relaxed, in the same magnetic order, the pressure changes by +1.64 and −1.52 GPa, which is a bulk modulus of 78.9 GPa. Each 1% of volume changes a by 0.18% and c by 0.63%.", "The r²SCAN gap changes by −77 meV when squeezed and by +75 meV when stretched, so dE/d ln V is 3.80 eV and dE/dP is −48.2 meV per GPa.", "The least direct gap changes by −63 meV when squeezed and by +61 meV when stretched, so its dE/d ln V is 3.10 eV and its dE/dP is −39.3 meV per GPa.", "The integral of the spin density's size, which is 1.03 μB per atom, changes by −0.32% when squeezed and by +0.30% when stretched, so d ln m/d ln V is 0.15.", "The remaining notes are on the crystal's structure and ground state.", "Without a U, the gap in r²SCAN of a compound with moments on an open d shell can be several times too narrow."]}, "run_times": {"this_property": ["Our DFT code, r²SCAN relaxation in a fixed cell, 5 runs (9 atoms, 243 k-points, spin-polarised): from 13 s (2 steps) to 16 s (4 steps) on 16 vCPUs (AMD EPYC), summing to 71 s.", "Our DFT code, r²SCAN single point with band energies, 3 runs (9 atoms, 243 k-points, spin-polarised): from 12 s (bands at 64 k-points) to 16 s (bands at 45 k-points) on 16 vCPUs (AMD EPYC), summing to 40 s.", "Together these used 30 vCPU-minutes."]}}